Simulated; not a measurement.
{"formula": "CsErZnSe3", "space_group": "Cmcm", "property": "point defect", "of": {"defect": "Er vacancy"}, "method": {"name": "HSE06 supercell at one k-point, with the atoms held where r²SCAN+rVV10 left them after a search in PBEsol, and corrected for its size", "program": "VASP 6.6.1, with our DFT code for the band gap and the permittivities, and pydefect 0.10.1 for the correction", "known_error": "This sort of defect wasn't checked systematically, but donors' levels deeper than 0.1 eV were 0.3 eV from measured ones on average, and anion vacancies' 0.5 eV; it binds localised holes less deeply than our study in r²SCAN, by up to 2 eV in the widest gaps."}, "notes": ["Charges from +3 to −3 were calculated, in a supercell of 48 atoms whose images lie 10.0 Å apart. There, at one mean-value k-point, away from Γ, VASP relaxed 31 defect structures with PBEsol, and then, with r²SCAN+rVV10, the best at each charge that the defect held. A relaxation stops, often at its first step in the second functional, once it is predicted to gain under 4 meV more in the first or 8 meV in the second, and that gain is counted. One that runs out of steps may have up to 50 meV left. The size correction (after Kumagai and Oba) uses a static permittivity of 6.7 to 12.3 by axis.", "The remaining notes are on the crystal's structure and ground state.", "Er is calculated as trivalent, with its 4f electrons held in the core, so their moment and levels are left out. Its PAW file is pslibrary's, regenerated with an added f projector that was set by agreement with VASP.", "The gap in r²SCAN+rVV10 is usually too narrow, but the 4f levels that are left out, above all Pr's and Tb's, can really lie inside a wide gap, and make the real one narrower still."], "caution": "Some of these results are doubtful; see the notes after them.", "values": {"stable_charges": null, "transition_levels": null}, "structure": {"cell": {"a": 4.092, "b": 15.799, "c": 10.8}, "sites": [["Cs", "4c", 0, 0.2587, 0.25], ["Er", "4a", 0, 0, 0], ["Zn", "4c", 0, 0.5407, 0.25], ["Se", "4c", 0, 0.946, 0.25], ["Se", "8f", 0, 0.3817, 0.5564]], "relaxed_in": "r²SCAN+rVV10", "starting_structure": "a measured one from the Crystallography Open Database"}, "ground_state": {"method": "r²SCAN+rVV10", "program": "our DFT code", "energy_above_hull_meV_per_atom": 0, "magnetic_order_without_4f_moments": "none"}, "notes_on_the_results": {"notes": ["VASP then ran HSE06 on seven of the defect's structures and on the perfect cell, with the atoms held. Those are the states that were stable in r²SCAN or might become so, and the hybrid hasn't tested any other charge. The valence-band top is the perfect cell's highest level, moved by r²SCAN's step from its k-point to the true top, and the gap of 3.0 eV is HSE06's by our DFT code. The 4f electrons of Er are held in the core, so any band edge, level or trapping that they would bring is left out.", "Its levels in HSE06 aren't settled, since not every run finished soundly.", "Counting from the valence-band top, the study from r²SCAN+rVV10's energies, in the same gap, has (+1/−1) at 0.72 eV; (−1/−2) unsettled at 1.01 eV; (−2/−3) at 1.62 eV. That study's energy at a charge of −2 isn't plain r²SCAN's, whose self-interaction tends to spread a carrier. The trapped hole's energy is taken from its orbital, as calculated in the same structure without that carrier.", "These further numbers aren't settled. By HSE06's own states, at +2, +1, 0, −1, −2 and −3, (+1/−1) lies 0.74 eV above the valence-band top, the metastable (−2/−3) lies 1.22 eV above the valence-band top and (−1/−3) lies 1.48 eV above the valence-band top."]}, "run_times": {"this_property": ["Our DFT code, r²SCAN single point, 2 runs (12 atoms): 16 s (48 k-points) and 25 s (120 k-points) on 4 vCPUs (Intel Xeon).", "Our DFT code, r²SCAN single point with band energies (12 atoms, 48 k-points, bands at 49 k-points): 9 s on 16 vCPUs (AMD EPYC).", "Our DFT code, r²SCAN single point with band energies (12 atoms, 48 k-points, bands at 8 k-points): 17 s on 4 vCPUs (Intel Xeon).", "Our DFT code, HSE06 single point with band energies (12 atoms, 48 k-points, bands at 1 k-point): 5.4 min on 16 vCPUs (Intel Xeon).", "Our DFT code, r²SCAN single point with band energies (12 atoms, 81 k-points, bands at 4 k-points): 59 s on 4 vCPUs (Intel Xeon).", "Our DFT code, r²SCAN DFPT Γ-point phonons, permittivity and Born charges with their ground state (12 atoms, 81 k-points, 768-point k-mesh for the field's response in a reduced basis): 32 min on 16 vCPUs (Intel Xeon).", "pydefect, finite-size charge corrections, 52 runs: 2 to 4 s each on 4 vCPUs, summing to 1.8 min.", "Its runs, timed or not, include those on the perfect crystal, and the semilocal search for the defect's structures."]}}